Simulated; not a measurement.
{"series": "recombinative desorption, as the crystal changes (reaction: CH₃* + H* → CH₄(g); face: (001)-2×1; cover of the other sites: none; site: facing atoms of two dimer rows)", "what_changes": "the crystal", "about": "These values are gathered from the members' own records, and the series may have further members that aren't given here. A pair of members is compared in the methods that have both. The methods disagree on it if two put it in opposite orders, each by more than any stated margin, and it's otherwise too close to tell if one is within that margin. Signs are counted likewise. A percentage is null where the mean size is within the margin. Agreement between methods doesn't show that they're right.", "quantities": [{"quantity": "the barrier from the lowest earlier minimum on the surface to the saddle, in eV", "methods_and_checks": ["Plane-wave PAW DFT on slabs in the DFT code, with no zero-point terms. A learned potential proposed the structures, r²SCAN+rVV10 converged them, and any other method is a single point on those. This sort of step missed our check against measurements. Against 6 measured barriers to the desorption of H₂ from Si, Ge and diamond, and of HCl and HBr from Ge, with zero-point terms added and the lowest of our mechanisms for each, r²SCAN+rVV10 was off by 0.33 eV on average (15% of their mean size), and too high in 4. On the same structures the error was 0.34 eV (15%) in HSE06-D3(BJ), 0.43 eV (19%) in rev-vdW-DF2, 0.49 eV (21%) in RPBE. Of 8 differences over 0.3 eV between those cases, r²SCAN+rVV10 had the right sign in 8, and was off by 0.63 eV (39%) on average. Most of the references rest on desorption peaks with an assumed prefactor, and are uncertain by about 15%. The largest misses, on diamond, are each for one mechanism. RPBE has no dispersion term, so can put a state that dispersion binds, as it does a large adsorbed molecule, far too high. The methods' agreement is therefore also counted without it."], "members": [{"member": "Ge, at facing atoms of two dimer rows (Ge–CH₃ and Ge–H)", "r²SCAN+rVV10": 1.98, "HSE06-D3(BJ)": 2.07, "rev-vdW-DF2": 1.72, "RPBE": 1.91}, {"member": "Si, at facing atoms of two dimer rows (Si–CH₃ and Si–H)", "note": "Its own record lists a doubt. In one of its states a bare dimer is flat, and the methods disagree on what that costs.", "r²SCAN+rVV10": 2.85, "HSE06-D3(BJ)": 2.94, "rev-vdW-DF2": 2.62, "RPBE": 2.81}], "agreement": {"margin": 0.03, "all methods but RPBE": {"on_each_member's_sign": {"agree": 2, "disagree": 0}, "on_each_pair's_order": {"agree": 1, "disagree": 0}}, "all methods": {"on_each_member's_sign": {"agree": 2, "disagree": 0}, "on_each_pair's_order": {"agree": 1, "disagree": 0}}, "HSE06-D3(BJ) against r²SCAN+rVV10": {"on_each_member's_sign": {"agree": 2, "disagree": 0}, "on_each_pair's_order": {"agree": 1, "disagree": 0}, "mean_difference": 0.09, "mean_absolute_difference_as_percent_of_the_mean_size": 3.7, "mean_absolute_difference_in_changes_between_members_as_percent_of_their_mean_size": 0.0}, "rev-vdW-DF2 against r²SCAN+rVV10": {"on_each_member's_sign": {"agree": 2, "disagree": 0}, "on_each_pair's_order": {"agree": 1, "disagree": 0}, "mean_difference": -0.245, "mean_absolute_difference_as_percent_of_the_mean_size": 10.1, "mean_absolute_difference_in_changes_between_members_as_percent_of_their_mean_size": 3.4}, "RPBE against r²SCAN+rVV10": {"on_each_member's_sign": {"agree": 2, "disagree": 0}, "on_each_pair's_order": {"agree": 1, "disagree": 0}, "mean_difference": -0.055, "mean_absolute_difference_as_percent_of_the_mean_size": 2.3, "mean_absolute_difference_in_changes_between_members_as_percent_of_their_mean_size": 3.4}}}, {"quantity": "the largest rise on the whole way from the reactants to the products, any desorption included, in eV", "methods_and_checks": ["Plane-wave PAW DFT on slabs in the DFT code, with no zero-point terms. A learned potential proposed the structures, r²SCAN+rVV10 converged them, and any other method is a single point on those. This sort of step missed our check against measurements. Against 6 measured barriers to the desorption of H₂ from Si, Ge and diamond, and of HCl and HBr from Ge, with zero-point terms added and the lowest of our mechanisms for each, r²SCAN+rVV10 was off by 0.33 eV on average (15% of their mean size), and too high in 4. On the same structures the error was 0.34 eV (15%) in HSE06-D3(BJ), 0.43 eV (19%) in rev-vdW-DF2, 0.49 eV (21%) in RPBE. Of 8 differences over 0.3 eV between those cases, r²SCAN+rVV10 had the right sign in 8, and was off by 0.63 eV (39%) on average. Most of the references rest on desorption peaks with an assumed prefactor, and are uncertain by about 15%. The largest misses, on diamond, are each for one mechanism. RPBE has no dispersion term, so can put a state that dispersion binds, as it does a large adsorbed molecule, far too high. The methods' agreement is therefore also counted without it."], "members": [{"member": "Ge, at facing atoms of two dimer rows (Ge–CH₃ and Ge–H)", "r²SCAN+rVV10": 1.98, "HSE06-D3(BJ)": 2.07, "rev-vdW-DF2": 1.72, "RPBE": 1.91}, {"member": "Si, at facing atoms of two dimer rows (Si–CH₃ and Si–H)", "note": "Its own record lists a doubt. In one of its states a bare dimer is flat, and the methods disagree on what that costs.", "r²SCAN+rVV10": 2.85, "HSE06-D3(BJ)": 2.94, "rev-vdW-DF2": 2.62, "RPBE": 2.81}], "agreement": {"margin": 0.03, "all methods but RPBE": {"on_each_member's_sign": {"agree": 2, "disagree": 0}, "on_each_pair's_order": {"agree": 1, "disagree": 0}}, "all methods": {"on_each_member's_sign": {"agree": 2, "disagree": 0}, "on_each_pair's_order": {"agree": 1, "disagree": 0}}, "HSE06-D3(BJ) against r²SCAN+rVV10": {"on_each_member's_sign": {"agree": 2, "disagree": 0}, "on_each_pair's_order": {"agree": 1, "disagree": 0}, "mean_difference": 0.09, "mean_absolute_difference_as_percent_of_the_mean_size": 3.7, "mean_absolute_difference_in_changes_between_members_as_percent_of_their_mean_size": 0.0}, "rev-vdW-DF2 against r²SCAN+rVV10": {"on_each_member's_sign": {"agree": 2, "disagree": 0}, "on_each_pair's_order": {"agree": 1, "disagree": 0}, "mean_difference": -0.245, "mean_absolute_difference_as_percent_of_the_mean_size": 10.1, "mean_absolute_difference_in_changes_between_members_as_percent_of_their_mean_size": 3.4}, "RPBE against r²SCAN+rVV10": {"on_each_member's_sign": {"agree": 2, "disagree": 0}, "on_each_pair's_order": {"agree": 1, "disagree": 0}, "mean_difference": -0.055, "mean_absolute_difference_as_percent_of_the_mean_size": 2.3, "mean_absolute_difference_in_changes_between_members_as_percent_of_their_mean_size": 3.4}}}, {"quantity": "the reaction energy, in eV", "methods_and_checks": ["Plane-wave PAW DFT on slabs in the DFT code, with no zero-point terms. A learned potential proposed the structures, r²SCAN+rVV10 converged them, and any other method is a single point on those. This sort of step missed our check against measurements. Against 6 measured barriers to the desorption of H₂ from Si, Ge and diamond, and of HCl and HBr from Ge, with zero-point terms added and the lowest of our mechanisms for each, r²SCAN+rVV10 was off by 0.33 eV on average (15% of their mean size), and too high in 4. On the same structures the error was 0.34 eV (15%) in HSE06-D3(BJ), 0.43 eV (19%) in rev-vdW-DF2, 0.49 eV (21%) in RPBE. Of 8 differences over 0.3 eV between those cases, r²SCAN+rVV10 had the right sign in 8, and was off by 0.63 eV (39%) on average. Most of the references rest on desorption peaks with an assumed prefactor, and are uncertain by about 15%. The largest misses, on diamond, are each for one mechanism. RPBE has no dispersion term, so can put a state that dispersion binds, as it does a large adsorbed molecule, far too high. The methods' agreement is therefore also counted without it."], "members": [{"member": "Ge, at facing atoms of two dimer rows (Ge–CH₃ and Ge–H)", "r²SCAN+rVV10": 0.52, "HSE06-D3(BJ)": 0.44, "rev-vdW-DF2": 0.2, "RPBE": -0.13}, {"member": "Si, at facing atoms of two dimer rows (Si–CH₃ and Si–H)", "note": "Its own record lists a doubt. In one of its states a bare dimer is flat, and the methods disagree on what that costs.", "r²SCAN+rVV10": 1.7, "HSE06-D3(BJ)": 1.58, "rev-vdW-DF2": 1.26, "RPBE": 0.91}], "agreement": {"margin": 0.03, "all methods but RPBE": {"on_each_member's_sign": {"agree": 2, "disagree": 0}, "on_each_pair's_order": {"agree": 1, "disagree": 0}}, "all methods": {"on_each_member's_sign": {"agree": 1, "disagree": 1}, "on_each_pair's_order": {"agree": 1, "disagree": 0}}, "HSE06-D3(BJ) against r²SCAN+rVV10": {"on_each_member's_sign": {"agree": 2, "disagree": 0}, "on_each_pair's_order": {"agree": 1, "disagree": 0}, "mean_difference": -0.1, "mean_absolute_difference_as_percent_of_the_mean_size": 9.0, "mean_absolute_difference_in_changes_between_members_as_percent_of_their_mean_size": 3.4}, "rev-vdW-DF2 against r²SCAN+rVV10": {"on_each_member's_sign": {"agree": 2, "disagree": 0}, "on_each_pair's_order": {"agree": 1, "disagree": 0}, "mean_difference": -0.38, "mean_absolute_difference_as_percent_of_the_mean_size": 34.2, "mean_absolute_difference_in_changes_between_members_as_percent_of_their_mean_size": 10.2}, "RPBE against r²SCAN+rVV10": {"on_each_member's_sign": {"agree": 1, "disagree": 1}, "on_each_pair's_order": {"agree": 1, "disagree": 0}, "mean_difference": -0.72, "mean_absolute_difference_as_percent_of_the_mean_size": 64.9, "mean_absolute_difference_in_changes_between_members_as_percent_of_their_mean_size": 11.9}}}]}